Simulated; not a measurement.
{"formula": "Fe6GaGe", "space_group": "P4/mmm", "property": "optical response and colour of a metal", "method": {"name": "r²SCAN", "program": "dft", "known_error": "In our tests on 21 metals, its reflectance near 633 nm missed the measured one by 4 percentage points in the median, but by 19 to 28 in copper, TiN and AuAl₂, and in an earlier test by 38 in VN."}, "notes": ["The spectrum is that of independent particles, without local fields or spin–orbit coupling. The free electrons' damping isn't calculated, but taken as 0.1 eV. The transitions between bands are smeared by 0.1 eV, and their lifetimes, which would smooth peaks and dips, are left out.", "A reflectance is a flat surface's at normal incidence, and the colour is that of its mirror reflection in daylight. They and ε are means over polarisations. The film is free-standing and has that mean ε, and the sunlight is AM1.5G. The sphere is far smaller than the wavelength, and a value for a range is a mean over photon energy.", "These are the figures of the magnetic order that is given, and can change much with that order. The plasma energy and colour can be far off if the moments are false.", "The lowest plasmon is taken as the first energy at which ε₁ rises through zero with an ε₂ under 2, or under 5 if that zero is sharp. The strongest peak of energy loss can lie far higher. Over 8 eV ε₁ often grazes zero, so the plasmon can be many eV wide, and another zero could have counted. Its energy hasn't been tested against measurement.", "The remaining notes are on the crystal's structure and ground state.", "r²SCAN puts the magnetic metals Cr, Fe and Co too low in energy beside many of their compounds, so one that has been made can seem unstable, most of all where that element is among its competing phases.", "r²SCAN can give a metal moments that are too large, or that the real one lacks, and can choose the wrong order."], "caution": "The crystal's structure or ground state is in some doubt; see the notes after the results.", "structure": {"cell": {"a": 4.249, "c": 5.363}, "sites": [["Fe", "1a", 0, 0, 0], ["Fe", "1d", 0.5, 0.5, 0.5], ["Fe", "4i", 0, 0.5, 0.2471], ["Ga", "1b", 0, 0, 0.5], ["Ge", "1c", 0.5, 0.5, 0]], "relaxed_in": "r²SCAN", "starting_structure": "a calculated one from the Open Quantum Materials Database"}, "values": {"unscreened_plasma_energy_of_free_electrons_eV": 5.77, "least_unscreened_plasma_energy_over_polarisations_eV": 5.34, "polarisation_of_plasmon_and_onset": "across c", "lowest_plasmon_eV": 18.56, "interband_onset_eV": null, "reflectance_percent": {"450 nm": 51, "550 nm": 52, "633 nm": 53, "650 nm": 52}, "permittivity_at_633_nm": {"ε1": 0.58, "ε2": 18}, "interband_ε2": {"0.5 eV": 43, "0.75 eV": 26, "1 eV": 23, "1.25 eV": 19, "1.5 eV": 16, "2 eV": 17, "3 eV": 13, "5 eV": 7.6}, "colour_CIELAB": {"L*": 78, "a*": -1, "b*": 1, "C*": 1}, "sunlight_absorbed_by_an_opaque_piece_percent": 39, "daylight_through_a_10_nm_film_percent": 24, "width_of_hyperbolic_range_eV": 0.0, "absorption_of_a_small_sphere_in_water_um2_per_um3": {"400 to 700 nm": 16, "700 to 1350 nm": 6.9}, "mean_interband_ε2_from_800_to_2500_nm": 23}, "ground_state": {"method": "r²SCAN", "program": "dft", "energy_above_hull_meV_per_atom": 49, "magnetic_order": "ferromagnetic"}, "notes_on_the_results": {"notes": ["The free electrons' plasma energy is 5.77 eV (6.0 across c and 5.3 along c). The plasmon is given for light polarised across c, where the crystal conducts best. That polarisation's ε₁ first rises through zero at 4.48 eV, but with an ε₂ of 6.9 that is too damped to count as a plasmon. The lowest zero that is sharp, or has little loss, is the plasmon at 18.56 eV.", "For light polarised across c, the ε₂ of the transitions between bands is already over 1 at 0.3 eV, the lowest energy that is looked at, so no onset is given. A clear window, in which it stays under 1 just above the plasmon, is looked for only where the plasmon lies under 5 eV.", "At 633 nm, by axis, ε is −3.6 + 18i across c and 9.0 + 17i along c. Depending on the polarisation, it reflects 56% across c and 46% along c, a contrast of 10 points.", "The absorption of a small sphere of it in water has no strong, clear peak between 0.5 and 5 eV, but rises to 59 μm² per μm³ by 5 eV. The sphere's plasmon needs ε₁ near −3.5 and a small ε₂.", "From 1.68 eV to 2.29 eV, ε₁ is negative for one polarisation and positive for another, and that is the widest of several such stretches. But to count as hyperbolic it has to be larger in size than ε₂ in both, and no such range is 0.05 eV wide. Within that stretch it comes nearest at 1.96 eV, where ε is −3.6 + 18i across c and 9.0 + 17i along c.", "The remaining notes are on the crystal's structure and ground state.", "The crystal lies 49 meV per atom above another structure of this formula, one built by analogy with a form of Ni₆AlGe, in space group P4/mmm too but with its atoms arranged differently."]}, "run_times": {"this_property": ["r²SCAN single point with independent-particle optics (8 atoms, 864 k-points, 62 empty bands, spin-polarised): 37 min on 4 vCPUs (AMD EPYC)."]}}